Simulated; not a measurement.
{"formula": "Mg2Pd3Au2", "space_group": "C2/m", "property": "relaxed structure and formation energy", "method": {"name": "r²SCAN", "program": "dft", "known_error": "On alloys and other crystals with few anions or none in our tests, it missed measured formation enthalpies by 0.05 eV per atom and volumes by 1.5% on average. Its competing phases and elements may have used any of our builds. Put on one zero, their energies agreed within 0.13 meV per atom in nine of ten, but about one magnetic run in fifty ended in another state."}, "notes": ["A learned potential took the relaxation's first steps, and DFT finished it. No distortion of lower symmetry was looked for, except any that an order of spins or orbitals brings, so the crystal may be unstable against one.", "The values with spin–orbit coupling rest on a further run, with no atom moved. All the others leave it out.", "The hull is built from a list of measured and predicted phases of these elements, in the same method. Most of those were relaxed by a learned potential and then loosely by DFT, which in a few left the potential's cell as it was.", "In our tests the cohesive energies of 22 transition metals missed by 0.4 eV per atom on average, and a compound carries its elements' errors in proportion.", "The states at the Fermi level are averaged over about 0.1 eV.", "A label such as Pd1 counts that element's sites, in the structure's order.", "The formation energy is relative to hcp Mg, fcc Pd (ferromagnetic in r²SCAN, unlike the real metal; the moments lower that metal by about 10 meV per Pd atom) and fcc Au.", "Our list of phases has no other structure of this formula, so none was compared."], "values": {"formation_energy_eV_per_atom": -0.519, "energy_above_hull_meV_per_atom": 60, "cohesive_energy_eV_per_atom": 3.74, "band_gap_eV": 0.0, "states_at_fermi_level_per_eV_per_atom": 0.35, "unenhanced_sommerfeld_coefficient_mJ_per_K2_per_mol_of_atoms": 0.82, "density_g_per_cm3": 11.23, "volume_Å3_per_atom": 16.1, "magnetic_order": "none", "formation_energy_with_spin_orbit_eV_per_atom": -0.522, "band_gap_with_spin_orbit_eV": 0.0, "states_at_fermi_level_with_spin_orbit_per_eV_per_atom": 0.35, "dimensions_of_bonding": 3, "is_polar": false, "nearest_neighbours_Å": {"Pd–Pd": 2.74, "Mg–Pd": 2.75, "Mg–Au": 2.76}, "neighbours": {"Mg": "6 Pd at 2.75 to 2.99 Å, 4 Au (3 at 2.76 and 1 at 2.83 Å) and 2 Mg at 3.13 Å [cuboctahedron]", "Pd1": "6 Mg (4 at 2.78 and 2 at 2.99 Å), 2 Pd at 2.80 Å and 4 Au at 2.86 Å [cuboctahedron]", "Pd2": "4 Pd (1 at 2.74, 1 at 2.80 and 2 at 2.87 Å), 3 Mg (1 at 2.75 and 2 at 2.76 Å) and 5 Au (1 at 2.81 and 4 at 2.87 Å) [cuboctahedron]", "Au": "4 Mg (3 at 2.76 and 1 at 2.83 Å), 7 Pd (1 at 2.81, 2 at 2.86 and 4 at 2.87 Å) and 1 Au at 3.01 Å [cuboctahedron]"}, "lowest_mixture_of_other_formulas": [{"formula": "Mg2Pd3Au3", "space_group": "Pmmm", "share_of_atoms": 0.571, "formation_energy_eV_per_atom": -0.554, "structure_is_from": "OQMD"}, {"formula": "Mg2Pd3Au", "space_group": "Cmmm", "share_of_atoms": 0.429, "formation_energy_eV_per_atom": -0.609, "structure_is_from": "Alexandria"}], "energy_above_that_mixture_meV_per_atom": 60}, "structure": {"cell": {"a": 8.849, "b": 4.034, "c": 6.412, "beta": 100.08}, "sites": [["Mg", "4i", 0.2966, 0, 0.8359], ["Pd", "2a", 0, 0, 0], ["Pd", "4i", 0.1372, 0, 0.4281], ["Au", "4i", 0.4153, 0, 0.2747]], "relaxed_in": "r²SCAN", "before_relaxation": {"source": "a calculated one from the Alexandria database", "space_group": "C2/m", "cell": {"a": 8.907, "b": 4.087, "c": 6.473, "beta": 100.03}, "sites": [["Mg", "4i", 0.2963, 0, 0.8354], ["Pd", "2a", 0, 0, 0], ["Pd", "4i", 0.1374, 0, 0.4283], ["Au", "4i", 0.4155, 0, 0.2744]]}}, "notes_on_the_results": {"notes": ["No lower state came from starting with parallel spins."]}, "run_times": {"relaxation_and_ground_state": ["The learned potential PET-MAD, first guess at the structure, which DFT may not use (7 atoms): 13 s on 4 vCPUs (AMD EPYC).", "r²SCAN single point, 5 runs (7 atoms): from 9 s (300 k-points, light settings) to 31 s (784 k-points) on 4 vCPUs (AMD EPYC), summing to 88 s.", "r²SCAN relaxation, 2 runs (7 atoms): 10 s (360 k-points, 5 steps) and 17 s (784 k-points, 4 steps) on 16 vCPUs (AMD EPYC).", "r²SCAN single point with band energies (7 atoms, 432 k-points, bands at 533 k-points): 11 s on 16 vCPUs (AMD EPYC).", "r²SCAN single point with density of states (7 atoms, 192 k-points, 1,536-point k-mesh for the density of states): 9 s on 16 vCPUs (AMD EPYC).", "r²SCAN+SOC single point with density of states (7 atoms, 192 k-points, 1,536-point k-mesh for the density of states): 33 s on 16 vCPUs (AMD EPYC).", "Together these used 28 vCPU-minutes."]}}